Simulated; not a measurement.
{"formula": "YZnAl", "space_group": "P-6m2", "property": "orbital make-up of the electronic states", "method": {"name": "r²SCAN, with Löwdin's projections of the states", "program": "our DFT code", "known_error": "In our tests on 61 crystals, our DFT code and VASP agreed within 0.05 eV on a centre and 1 point on a share nine times in ten, but another choice of orbitals often changes a share by 10 to 60% of itself, and typically moves a centre by 0.1 eV, or by 0.3 for an early metal's d and 0.7 for a metal's p."}, "notes": ["Our DFT code projects the states on free atoms' orbitals, made orthogonal by Löwdin's method, and our own script averages over energy, so counts and shares are approximate.", "A shell's centre is the mean energy of the middle 80% of its filled states, over all its element's atoms, and its marks are the means around their 10% and 90% points. Its count includes its share of the bonds, so a formally empty shell has one too.", "In our tests against measurement (in arXiv:1505.05245 and arXiv:2007.11150), r²SCAN put the d states of Zn and Cd 1.6 to 3.2 eV too high.", "Energies are from the Fermi level, and states are counted down to −17 eV. A shell may have gaps between its marks, so its centre is a mean and needn't be a level. Weight in a distant band can pull a mark far out, and the centre too.", "Densities of states are of both spins, and are converged to about 5%, except beside narrow peaks and in dips. Those at the Fermi level are averaged over about 0.1 eV, so beside a steep edge they take in its tail.", "The rest of the states lies in shells that aren't named, such as most elements' outer s, or in no orbital, as between the atoms. Most metals' empty p shells aren't projected on, so their neighbours' counts and shares take in part of that weight.", "The d shell of Y is wide enough to take in part of the neighbours' states, so its weight in the filled states and at the Fermi level can be too high."], "values": {"filled_shells": {"Y 4d": {"electrons_per_atom": 2.4, "centre_eV": -1.89, "lower_mark_eV": -5.5, "upper_mark_eV": -0.2}, "Zn 3d": {"electrons_per_atom": 9.9, "centre_eV": -7.35, "lower_mark_eV": -7.5, "upper_mark_eV": -7.2}, "Al 3p": {"electrons_per_atom": 2.7, "centre_eV": -2.2, "lower_mark_eV": -5.6, "upper_mark_eV": -0.6}}, "states_at_the_fermi_level_per_eV_per_atom": 0.61, "mean_states_per_eV_per_atom_in_ranges_from_the_fermi_level": {"−1.5 to 0 eV": 0.62, "−0.3 to 0 eV": 0.61, "0 to 0.3 eV": 0.5, "0 to 1.5 eV": 0.38}, "shares_at_the_fermi_level_percent": {"Y 4d": 70, "Al 3p": 16, "Zn 3d": 1, "the rest": 14}, "states_at_the_fermi_level_per_eV_per_atom_of_its_element": {"Y 4d": 1.29, "Zn 3d": 0.019, "Al 3p": 0.29}}, "structure": {"cell": {"a": 4.448, "c": 3.597}, "sites": [["Y", "1a", 0, 0, 0], ["Zn", "1d", "1/3", "2/3", 0.5], ["Al", "1f", "2/3", "1/3", 0.5]], "relaxed_in": "r²SCAN", "starting_structure": "a calculated one from the Alexandria database"}, "ground_state": {"method": "r²SCAN", "program": "our DFT code", "energy_above_hull_meV_per_atom": 0, "magnetic_order": "none"}, "notes_on_the_results": {"notes": ["Within 1.5 eV of the Fermi level the density of states, per eV and atom and averaged over about 0.1 eV, is highest (0.74) at −1.00 eV. It stays above half of that from −2.12 to +0.62 eV, which reaches beyond those 1.5 eV. Within 1.5 eV of the Fermi level it is lowest (0.30) at +1.35 eV."]}, "run_times": {"this_property": ["Our DFT code, r²SCAN single point with density of states (3 atoms, 810 k-points, 5,202-point k-mesh for the density of states): 22 s on 4 vCPUs (AMD EPYC)."]}}